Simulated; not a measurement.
{"subject": "A step of wet etching: the Ga–N bond of GaF₂(H₂O)–NHGa(OH)₂(H₂O), attacked in water by HCl, with 3 further water molecules", "context": "The cluster is a free molecule that stands for one site of GaN, with no lattice to hold it. A metal starts with at most four neighbours here, fewer than it has in many solids, and so may react far more easily than its film. Its levels include its uptake of water, which is taken to be fast, so they aren't like for like with a nonmetal's. It can take up only the case's own few waters, which it shares with any second metal, so it may still have too few. The etchant is met in hydrochloric acid and the SC-2 clean. Clusters and etchants are crossed systematically, so this needn't be a workable etch, and one step's rate isn't a film's etch rate.", "cluster_smiles": "[OH][Ga]([OH])(<-[OH2])[NH:2][Ga:1](<-[OH2])([F])[F]", "etchant_smiles": "[ClH:3]", "numbered_atoms": "1 is the centre, 2 leaves it, and 3 or an atom like it attacks. Protons on N, O, S and halogens are free to move, so the names are of the starting forms.", "total_charge": 0, "method": {"search": "A learned potential (OrbMol-v2), with a correction for the solvent that we fitted to DFT, searched at random for the complexes, intermediates and saddles, with protons passing directly or by way of the other molecules. It kept only paths on which the named etchant breaks the named bond, though a water may bind the centre too, and which leave the cluster's other bonds whole. So an attack by another of the molecules, on another bond or on a capping group may be faster. It also left out structures with a further bridge to a metal, which can be much lower. Most of that search ran on a quicker network that we taught to copy the potential, which then refined the lowest. A second search tried more of the waters on each metal, and other ways of sharing them and their protons, at the minima and saddles of the likelier paths, and a third did so again at those that then seemed to decide the barrier. DFT converged those that seemed clearly lower, and ωB97M-V chose among them. B3LYP-D4 binds each of a metal's ligands about 10 kJ/mol more weakly than ωB97M-V. That, and its liking for H₃O⁺, were then allowed for in choosing those forms, the paths and the side wells. All structures are closed shells, so no path by way of radicals, or of the solid's own electrons and holes, was searched.", "structures_and_vibrations": "B3LYP-D4 in PySCF, in a C-PCM continuum of water with SMD's radii (but at least 2 Å for metals), then converged the lowest candidates, followed each saddle downhill to both its ends by relaxations in short steps, and gave the vibrations, by differences of its forces. Its basis is def2-SVP on H to F, and def2-TZVP on heavier atoms without the main groups' f functions, with diffuse functions on N, chalcogens and halogens. Every structure, vibration and energy here is from DFT or beyond. ", "energies": "Final energies are single points by PySCF, in the def2-TZVPD basis with density fitting, in SMD's continuum of water at 25 °C, with SMD18's radii for Br and I and at least 2 Å for each metal. Elements past Kr have def2's scalar-relativistic core potentials, and there is no other relativity, no spin–orbit coupling and no counterpoise correction. The second continuum is C-PCM, with 1.2 times the van der Waals radii (1.32 Å for H, and at least 2.4 Å for metals) and no surface tensions. The values in a vacuum are on the same structures. There most ions with two or more negative charges don't bind their last electrons, which only the basis holds in. CCSD(T) is a composite estimate of its basis limit in a vacuum, with ωB97M-V's solvation energy added: Hartree–Fock in quadruple zeta, MP2's correlation extrapolated from triple and quadruple zeta (both by PySCF), and Psi4's DLPNO-CCSD(T) less its local MP2 in triple zeta, with its normal cut-offs, but for a tight one on pairs and looser ones on triples. The bases are jun-cc-pV(n+d)Z for H, B to F and Al to Cl, cc-pwCVnZ for the d block, and aug-cc-pwCVnZ less its highest diffuse shell for the heavier p block, with core potentials from Cu on. The d block's outer cores and the heavier p block's d shells are correlated, and other cores are frozen. On 14 small reactions of ours, the local approximation was 0.014 eV (0.6% of their mean size) from canonical CCSD(T) on average, and at most 0.04 eV (3%), and bound every complex a little too weakly.", "charges_and_bond_orders": "Charges, Wiberg's bond orders (both in intrinsic atomic orbitals) and frontier levels are ωB97M-V's in SMD. Atoms are numbered by their lines in that point's own structure, and angles are in degrees.", "free_energies": "A free energy adds to each method's energy the zero-point and thermal terms of a rigid rotor and harmonic oscillator, with Grimme's free-rotor entropy for soft modes, at 1 mol/L. Each state is the lowest arrangement that was found for it, with no symmetry number or entropy of conformers, so values are for one bond. Changes of conformer and of hydrogen bonds, the moves of protons away from an intermediate's centre or within the reactants' and products' complexes, and a metal's uptake of water are all taken to be fast.", "barriers_and_rates": "The barrier is the largest rise in free energy along the path, from the separate reactants, their complex, or any intermediate that is reached before that rise's top. B3LYP-D4, with estimated thermal terms, judges which minima off the path are so reached. But where such a minimum seemed deep enough to raise the barrier, and its way in lay within about 30 kJ/mol of that top, ωB97M-V at 25 °C settles it for all methods. Every method's barrier is along the path that is lowest by ωB97M-V, which needn't be its own lowest. Rates are Eyring's, with no tunnelling or recrossing. The continuum is that of pure water at 25 °C at every temperature, which is a rough stand-in for a hot or concentrated bath, and its own entropy is counted in the energy. Bringing molecules together costs a gas's entropy here, so a barrier from the separate reactants probably grows too fast with temperature, by roughly 15 kJ/mol in 100 K, and these rates give no reliable activation energy."}, "known_errors": "These calculations missed their check against measurements, in every method. On 31 measured rates of molecules in water, ωB97M-V's barriers are 13 kJ/mol (17%) off on average, which is over a hundredfold in rate. It orders 49 of 53 clearly different pairs of molecules' rates rightly, but its differences are about as far off as the measured ones are large. Against 19 etch rates of Si, Ge and their compounds, each taken as one site's barrier, it's 27 kJ/mol (30%) off, and orders only 16 of 21 clear pairs rightly, so it doesn't predict selectivities. Its 22 activation energies are 30 kJ/mol (51%) too low on average. No molecule tested an oxidation, fluoride's attack on Si, or any bond of Si or Ge but Si–O, and nothing tested HfO₂, ZrO₂, a low-k film or any III–V compound but AlN. For metals, ωB97M-V's barriers are 15 kJ/mol (29%) too low on average for eight exchanges on dissolved Al and Ga. Against nine etch rates of metals' oxides they are 44 (54%) too low, and order only 8 of 14 clear pairs rightly. In our own tests, three new searches in place of the one, with an earlier and less thorough way of following them up, moved 102 barriers by 4 kJ/mol (6%) on average, 13 of them by over 10, and by at most 26. Converging and vibrating the structures again in a triple-zeta basis on every atom moved 21 smaller cases' barriers by 1.2 kJ/mol (1.4%) on average, and by at most 4. The forces leave out the grid's response. Adding it, on a finer grid, moved 34 structures' free energies by 0.3 kJ/mol on average (0.4% of a typical barrier), and by at most 3.", "separate_reactants": {"about": "The zero of every level is the cluster alone at 1 mol/L, and the etchant together with its waters at 1 mol/L, each in the continuum. That leaves out the coming together of Cl⁻ and H₃O⁺ from a dilute bath, whose free energy is +22 kJ/mol by ωB97M-V at 1 mol/L, from three waters round each. The cluster's form has NH₂(Ga)(Ga) and OH(Ga) in place of the named form's NH(Ga)(Ga) and OH₂(Ga), since none was found that is clearly lower by ωB97M-V. Its metal has taken up no more water there, so the other levels include any that it then binds.", "cluster": {"centre": "Ga6", "centre's_charge": 1.48, "centre's_neighbours": [{"atoms": "Ga6–N5", "group": "NH₂(Ga), which leaves", "length_ang": 1.954, "bond_order": 0.55, "charge": -0.96, "hydrogen_bonds_accepted": 0}, {"atoms": "Ga6–O7", "group": "OH", "length_ang": 1.853, "bond_order": 0.62, "charge": -0.86, "hydrogen_bonds_accepted": 1, "angle_from_the_leaving_atom": 107}, {"atoms": "Ga6–F8", "group": "F", "length_ang": 1.814, "bond_order": 0.58, "charge": -0.63, "hydrogen_bonds_accepted": 0, "angle_from_the_leaving_atom": 110}, {"atoms": "Ga6–F9", "group": "F", "length_ang": 1.816, "bond_order": 0.58, "charge": -0.63, "hydrogen_bonds_accepted": 0, "angle_from_the_leaving_atom": 110}], "highest_filled_eV": -11.014, "lowest_empty_eV": 0.286}, "etchant_with_its_waters": {"molecules": "Cl⁻ + H₃O⁺ + 2 H₂O", "highest_filled_eV": -9.665}}, "mechanism": "binding first: the metal takes a new group, beside its waters or in place of one, and the bond breaks afterwards", "lowest_path_found": [{"point": "the reactants' complex", "molecules": "Ga₂H₁₄NO₇F₂⁺ + Cl⁻", "free_energy_at_25_C_kJ_per_mol": {"ωB97M-V": -45.5, "PBE0-D3(BJ)": -22.8, "r²SCAN-D4": -44.2, "LC-ωPBE-D3(BJ)": -27.9, "ωB97M-V in C-PCM": -56.4}, "energy_without_thermal_terms_by_ωB97M-V_kJ_per_mol": -123.4, "centre": "Ga6", "centre's_charge": 1.35, "centre's_neighbours": [{"atoms": "Ga6–N5", "group": "NH₂(Ga), which leaves", "length_ang": 2.018, "bond_order": 0.49, "charge": -0.94, "hydrogen_bonds_accepted": 0}, {"atoms": "Ga6–O7", "group": "OH₂", "length_ang": 2.046, "bond_order": 0.37, "charge": -0.72, "hydrogen_bonds_accepted": 0, "angle_from_the_leaving_atom": 95}, {"atoms": "Ga6–F8", "group": "F", "length_ang": 1.907, "bond_order": 0.45, "charge": -0.63, "hydrogen_bonds_accepted": 1, "angle_from_the_leaving_atom": 93}, {"atoms": "Ga6–F9", "group": "F", "length_ang": 1.866, "bond_order": 0.51, "charge": -0.67, "hydrogen_bonds_accepted": 0, "angle_from_the_leaving_atom": 97}, {"atoms": "Ga6–O11", "group": "OH₂", "length_ang": 2.099, "bond_order": 0.33, "charge": -0.67, "hydrogen_bonds_accepted": 0, "angle_from_the_leaving_atom": 177}, {"atoms": "Ga6–O13", "group": "OH₂", "length_ang": 2.093, "bond_order": 0.33, "charge": -0.69, "hydrogen_bonds_accepted": 0, "angle_from_the_leaving_atom": 93}]}, {"point": "saddle 1", "what": "Between the two ends of its descents, Ga6–Cl10 forms.", "unstable_mode_per_cm": "66i", "that_mode_mostly_changes": ["Ga6–Cl10"], "free_energy_at_25_C_kJ_per_mol": {"ωB97M-V": -21.3, "PBE0-D3(BJ)": -9.1, "r²SCAN-D4": -18.6, "LC-ωPBE-D3(BJ)": -7.7, "ωB97M-V in C-PCM": -25.7}, "energy_without_thermal_terms_by_ωB97M-V_kJ_per_mol": -100.0, "centre": "Ga6", "centre's_charge": 1.34, "centre's_neighbours": [{"atoms": "Ga6–N5", "group": "NH₂(Ga), which leaves", "length_ang": 1.962, "bond_order": 0.53, "charge": -0.95, "hydrogen_bonds_accepted": 0}, {"atoms": "Ga6–O7", "group": "OH", "length_ang": 1.849, "bond_order": 0.65, "charge": -0.88, "hydrogen_bonds_accepted": 1, "angle_from_the_leaving_atom": 129}, {"atoms": "Ga6–F8", "group": "F", "length_ang": 1.824, "bond_order": 0.57, "charge": -0.64, "hydrogen_bonds_accepted": 0, "angle_from_the_leaving_atom": 110}, {"atoms": "Ga6–F9", "group": "F", "length_ang": 1.879, "bond_order": 0.47, "charge": -0.62, "hydrogen_bonds_accepted": 1, "angle_from_the_leaving_atom": 97}, {"atoms": "Ga6–Cl10", "group": "Cl", "length_ang": 2.897, "bond_order": 0.27, "charge": -0.69, "hydrogen_bonds_accepted": 1, "angle_from_the_leaving_atom": 80}]}, {"point": "intermediate 1", "what": "an intermediate with the bond whole, and a new group other than water on the metal", "molecules": "Ga₂H₈NO₄ClF₂ + 3 H₂O", "free_energy_at_25_C_kJ_per_mol": {"ωB97M-V": -45.0, "PBE0-D3(BJ)": -40.8, "r²SCAN-D4": -46.5, "LC-ωPBE-D3(BJ)": -38.0, "ωB97M-V in C-PCM": -46.7}, "energy_without_thermal_terms_by_ωB97M-V_kJ_per_mol": -117.5, "centre": "Ga6", "centre's_charge": 1.23, "centre's_neighbours": [{"atoms": "Ga6–N5", "group": "NH₂(Ga), which leaves", "length_ang": 1.973, "bond_order": 0.52, "charge": -0.95, "hydrogen_bonds_accepted": 0}, {"atoms": "Ga6–O7", "group": "OH₂", "length_ang": 2.124, "bond_order": 0.32, "charge": -0.71, "hydrogen_bonds_accepted": 0, "angle_from_the_leaving_atom": 86}, {"atoms": "Ga6–F8", "group": "F", "length_ang": 1.909, "bond_order": 0.45, "charge": -0.63, "hydrogen_bonds_accepted": 1, "angle_from_the_leaving_atom": 91}, {"atoms": "Ga6–F9", "group": "F", "length_ang": 1.853, "bond_order": 0.52, "charge": -0.61, "hydrogen_bonds_accepted": 1, "angle_from_the_leaving_atom": 129}, {"atoms": "Ga6–Cl10", "group": "Cl", "length_ang": 2.232, "bond_order": 0.81, "charge": -0.45, "hydrogen_bonds_accepted": 0, "angle_from_the_leaving_atom": 117}]}, {"point": "saddle 2", "what": "Between the two ends of its descents, Ga6–N5 breaks and H26 moves from O13 to N5.", "unstable_mode_per_cm": "182i", "that_mode_mostly_changes": ["N5–H26", "N5–Ga6"], "free_energy_at_25_C_kJ_per_mol": {"ωB97M-V": 12.5, "PBE0-D3(BJ)": 32.3, "r²SCAN-D4": 11.3, "LC-ωPBE-D3(BJ)": 31.1, "ωB97M-V in C-PCM": 1.1}, "energy_without_thermal_terms_by_ωB97M-V_kJ_per_mol": -58.1, "centre": "Ga6", "centre's_charge": 1.23, "centre's_neighbours": [{"atoms": "Ga6–N5", "group": "NH₂(Ga), which leaves", "length_ang": 2.843, "bond_order": 0.14, "charge": -0.99, "hydrogen_bonds_accepted": 1}, {"atoms": "Ga6–O7", "group": "OH₂", "length_ang": 1.997, "bond_order": 0.42, "charge": -0.72, "hydrogen_bonds_accepted": 0, "angle_from_the_leaving_atom": 96}, {"atoms": "Ga6–F8", "group": "F", "length_ang": 1.878, "bond_order": 0.47, "charge": -0.62, "hydrogen_bonds_accepted": 1, "angle_from_the_leaving_atom": 77}, {"atoms": "Ga6–F9", "group": "F", "length_ang": 1.858, "bond_order": 0.49, "charge": -0.61, "hydrogen_bonds_accepted": 1, "angle_from_the_leaving_atom": 78}, {"atoms": "Ga6–Cl10", "group": "Cl", "length_ang": 2.242, "bond_order": 0.79, "charge": -0.46, "hydrogen_bonds_accepted": 0, "angle_from_the_leaving_atom": 164}, {"atoms": "Ga6–O13", "group": "OH₂", "length_ang": 2.057, "bond_order": 0.34, "charge": -0.68, "hydrogen_bonds_accepted": 0, "angle_from_the_leaving_atom": 67}], "other_changing_bonds": [{"atoms": "N5–H26", "length_ang": 1.914, "bond_order": 0.07}]}, {"point": "the products' complex", "molecules": "GaH₄O₂ClF₂ + GaH₆NO₃ + 2 H₂O", "free_energy_at_25_C_kJ_per_mol": {"ωB97M-V": -62.6, "PBE0-D3(BJ)": -54.5, "r²SCAN-D4": -65.6, "LC-ωPBE-D3(BJ)": -55.8, "ωB97M-V in C-PCM": -66.0}, "energy_without_thermal_terms_by_ωB97M-V_kJ_per_mol": -124.9, "centre": "Ga6", "centre's_charge": 1.25, "centre's_neighbours": [{"atoms": "Ga6–N5", "group": "NH₃(Ga), which leaves", "length_ang": 3.904, "bond_order": 0, "charge": -0.79, "hydrogen_bonds_accepted": 0}, {"atoms": "Ga6–O7", "group": "OH₂", "length_ang": 1.946, "bond_order": 0.46, "charge": -0.73, "hydrogen_bonds_accepted": 0}, {"atoms": "Ga6–F8", "group": "F", "length_ang": 1.857, "bond_order": 0.51, "charge": -0.62, "hydrogen_bonds_accepted": 1}, {"atoms": "Ga6–F9", "group": "F", "length_ang": 1.889, "bond_order": 0.47, "charge": -0.63, "hydrogen_bonds_accepted": 1}, {"atoms": "Ga6–Cl10", "group": "Cl", "length_ang": 2.217, "bond_order": 0.83, "charge": -0.44, "hydrogen_bonds_accepted": 0}, {"atoms": "Ga6–O11", "group": "OH₂", "length_ang": 2.071, "bond_order": 0.35, "charge": -0.71, "hydrogen_bonds_accepted": 0}], "imaginary_modes_counted_as_real_per_cm": ["42i"]}], "barrier": {"at_25_C_kJ_per_mol": {"ωB97M-V": 58.0, "PBE0-D3(BJ)": 73.1, "r²SCAN-D4": 57.7, "LC-ωPBE-D3(BJ)": 69.1, "ωB97M-V in C-PCM": 57.5}, "range_over_the_methods_kJ_per_mol": 15.6, "that_range_as_percent_of_ωB97M-V's_barrier": 27, "by_ωB97M-V_it_runs": "from the reactants' complex to saddle 2", "its_parts_by_ωB97M-V_kJ_per_mol": {"energy_in_a_vacuum": 54.1, "the_continuum": 11.2, "zero_point_energy": -7.5, "thermal_enthalpy": -0.5, "minus_T_times_entropy": 0.8}, "the_same_rise_by_the_structures'_B3LYP-D4_kJ_per_mol": 56.4}, "rates": [{"celsius": 25, "barrier_by_ωB97M-V_kJ_per_mol": 58.0, "log10_of_the_rate_per_second_with_1_mol_per_L_of_etchant_with_its_parts_together": {"ωB97M-V": 2.6, "PBE0-D3(BJ)": 0.0, "r²SCAN-D4": 2.7, "LC-ωPBE-D3(BJ)": 0.7, "ωB97M-V in C-PCM": 2.7}}, {"celsius": 80, "barrier_by_ωB97M-V_kJ_per_mol": 58.3, "log10_of_the_rate_per_second_with_1_mol_per_L_of_etchant_with_its_parts_together": {"ωB97M-V": 4.2, "PBE0-D3(BJ)": 2.0, "r²SCAN-D4": 4.3, "LC-ωPBE-D3(BJ)": 2.6, "ωB97M-V in C-PCM": 4.3}}], "net_reaction": {"about": "That bond's reaction with the neutral reagent, between separate molecules in the continuum with no explicit water, each at 1 mol/L but for water, which is pure. The form of [OH][Ga]([OH])(<-[OH2])[NH][Ga](<-[OH2])([F])[F] that is used has NH₂(Ga)(Ga) and OH(Ga) in place of the named form's NH(Ga)(Ga) and OH₂(Ga), since none was found that is clearly lower by ωB97M-V. The form of [NH2][Ga]([OH])([OH])<-[OH2] that is used has NH₃(Ga) and OH(Ga) in place of the named form's NH₂(Ga) and OH₂(Ga), since none was found that is clearly lower by ωB97M-V. Against eight measured equilibria, ωB97M-V's net reactions are 28 kJ/mol (109%) too favourable for the four in which HF replaces a borate's OH, and 6 (47%) off on average for the rest.", "smiles": "Cl + [OH][Ga]([OH])(<-[OH2])[NH][Ga](<-[OH2])([F])[F] >> [NH2][Ga]([OH])([OH])<-[OH2] + [OH2]->[Ga]([F])([F])[Cl]", "free_energy_at_25_C_kJ_per_mol": {"ωB97M-V": -61.5, "PBE0-D3(BJ)": -58.6, "r²SCAN-D4": -59.3, "LC-ωPBE-D3(BJ)": -57.0, "CCSD(T)": -62.0, "ωB97M-V in C-PCM": -51.7}, "energy_without_thermal_terms_by_ωB97M-V_kJ_per_mol": -49.8}, "starts_in_the_search": 11556, "series": ["MF₂(H₂O)–NHM(OH)₂(H₂O), in which what changes is the element M", "GaF₂(H₂O)–NHGa(OH)₂(H₂O) with each etchant"], "structures_ang": {"the separate cluster": ["O 2.055 1.283 -0.583", "Ga 1.309 -0.210 0.163", "O 2.299 -1.629 0.749", "O 0.281 0.423 1.727", "N -0.106 -0.817 -1.055", "Ga -1.832 0.097 -0.979", "O -2.027 0.752 0.743", "F -1.880 1.411 -2.228", "F -3.159 -1.073 -1.387", "H 2.783 1.637 -0.051", "H 3.164 -1.355 1.088", "H -0.265 -1.819 -0.893", "H 0.265 -0.198 2.475", "H 0.250 -0.750 -2.016", "H -2.440 1.628 0.788", "H -0.698 0.621 1.458"], "the reactants' complex": ["O 0.229 -2.213 -0.684", "Ga -1.283 -1.120 -0.890", "O -2.836 -1.698 -1.687", "O -1.988 -1.849 0.990", "N -1.067 0.652 -0.082", "Ga 0.421 0.890 1.260", "O 1.726 -0.361 0.303", "F -0.176 -0.566 2.337", "F -0.396 2.232 2.267", "Cl 2.298 1.052 -2.427", "O 2.052 1.127 2.561", "O -0.460 -0.360 -2.697", "O 1.327 2.408 0.140", "H 0.063 -2.934 -0.059", "H -2.886 -1.424 -2.614", "H -1.385 -1.434 1.666", "H -2.891 -1.569 1.214", "H -1.935 0.894 0.406", "H 1.228 -1.188 -0.031", "H 2.590 0.323 2.664", "H -0.963 1.359 -0.815", "H 2.100 0.031 -0.523", "H 1.788 1.390 3.458", "H 0.429 0.080 -2.621", "H -0.358 -1.036 -3.387", "H 1.621 2.132 -0.770", "H 0.750 3.180 0.021"], "saddle 1": ["O -0.018 -0.654 -1.663", "Ga -1.162 -0.967 -0.109", "O -2.594 0.221 -1.102", "O -2.377 -2.332 -0.113", "N -1.008 0.441 1.246", "Ga 0.689 1.389 1.505", "O 2.401 0.819 1.101", "F 0.561 2.546 2.910", "F 0.495 2.613 0.092", "Cl 0.989 -0.759 3.424", "O -0.688 1.859 -2.127", "O 0.364 -2.091 0.740", "O 2.374 -1.042 -0.764", "H -0.145 0.273 -2.016", "H -3.128 -0.263 -1.753", "H -1.998 -3.132 0.280", "H 2.502 -0.288 -0.112", "H -1.729 1.146 1.057", "H -2.165 0.967 -1.589", "H -0.232 2.269 -1.349", "H -1.247 0.029 2.155", "H 0.572 -1.789 1.669", "H -0.544 2.440 -2.889", "H 2.695 0.268 1.846", "H 1.215 -1.988 0.250", "H 0.966 -0.773 -1.472", "H 3.214 -1.203 -1.218"], "intermediate 1": ["O -1.389 -1.192 2.867", "Ga -0.442 -0.178 1.670", "O 1.052 -1.227 1.058", "O 0.417 1.351 2.256", "N -1.656 0.190 0.176", "Ga -1.145 -0.109 -1.707", "O -0.498 1.914 -1.692", "F -1.544 -1.970 -1.555", "F 0.524 -0.511 -2.405", "Cl -2.665 0.372 -3.269", "O 0.201 -3.349 -0.172", "O 2.507 0.027 -0.684", "O 1.416 2.440 0.065", "H -0.863 -1.417 3.649", "H 1.675 -0.747 0.408", "H -0.174 1.928 2.764", "H 1.057 2.146 0.953", "H -1.966 1.163 0.271", "H -0.195 2.222 -2.561", "H -0.506 -2.910 -0.713", "H -2.492 -0.384 0.336", "H 0.237 2.144 -1.048", "H -0.264 -3.957 0.423", "H 2.307 0.961 -0.447", "H 0.765 -2.094 0.614", "H 1.897 -0.157 -1.433", "H 1.744 3.345 0.173"], "saddle 2": ["O 0.810 2.014 -1.372", "Ga 1.339 0.868 0.389", "O 2.625 2.113 0.875", "O 1.894 -0.514 -0.776", "N -0.517 0.912 0.865", "Ga -1.789 -0.608 -1.174", "O -0.112 -1.200 -2.083", "F -1.581 1.086 -1.959", "F -1.443 -1.892 0.122", "Cl -3.304 -1.581 -2.509", "O 0.231 -2.319 2.139", "O 1.944 -0.322 2.030", "O -3.109 0.214 0.172", "H -0.079 1.715 -1.696", "H 2.585 2.890 0.300", "H 0.766 -0.958 -1.547", "H 2.302 -1.255 -0.303", "H -0.796 1.898 0.897", "H -0.011 -0.794 -2.959", "H -0.610 0.566 1.823", "H -0.380 -2.169 1.378", "H 0.636 -3.185 1.977", "H 1.423 1.895 -2.114", "H 1.924 0.154 2.875", "H 1.326 -1.109 2.132", "H -2.408 0.659 0.710", "H -3.665 0.923 -0.194"], "the products' complex": ["O -0.628 -0.532 1.654", "Ga 1.028 -1.218 1.171", "O 1.838 -2.371 2.353", "O -0.341 2.073 2.543", "N 2.297 0.318 1.060", "Ga -0.568 1.549 -1.289", "O -1.786 0.293 -0.438", "F 1.226 1.924 -0.986", "F -1.031 2.792 0.057", "Cl -1.426 2.540 -3.076", "O 0.128 -0.119 -2.301", "O 0.777 -1.886 -0.550", "O -2.483 -1.814 -1.910", "H -0.532 0.324 2.133", "H 0.417 -0.845 -1.638", "H -0.615 2.409 1.656", "H -0.999 2.423 3.162", "H 3.249 0.012 0.837", "H 1.494 -2.472 -0.835", "H 1.306 -3.165 2.511", "H 2.343 0.837 1.943", "H 0.915 0.085 -2.832", "H -1.367 -0.083 0.437", "H -2.051 -0.491 -0.999", "H 1.992 0.978 0.322", "H -1.841 -1.850 -2.638", "H -3.343 -1.709 -2.346"]}, "run_times": ["search by a learned potential (OrbMol-v2) plus a model of solvation (27 atoms): 720 s on 32 vCPUs (Intel Xeon).", "convergence of saddles, with the descents to their ends, by B3LYP-D4 in C-PCM water, in PySCF, 4 runs (27 atoms): 576 to 1,296 s each on 16 vCPUs (AMD EPYC, Intel Xeon).", "relaxation of the lowest candidates by B3LYP-D4 in C-PCM water, in PySCF, 5 runs (27 atoms): 95 to 597 s each on 16 vCPUs (AMD EPYC, Intel Xeon).", "search by a learned potential (OrbMol-v2) plus a model of solvation, 11 runs (11 to 27 atoms): 32 to 1,209 s each on 16 vCPUs (AMD EPYC, Intel Xeon).", "vibrations by B3LYP-D4 in C-PCM water, in PySCF, 7 runs (27 atoms): 655 to 1,167 s each on 32 vCPUs (AMD EPYC, Intel Xeon).", "def2-TZVPD single points in PySCF, in four functionals in SMD water, and in ωB97M-V also in C-PCM and a vacuum, 9 runs (27 atoms): 685 to 1,062 s each on 8 vCPUs (AMD EPYC, Intel Xeon).", "relaxation of the lowest candidates by B3LYP-D4 in C-PCM water, in PySCF (16 atoms): 359 s on 8 vCPUs (AMD EPYC).", "vibrations by B3LYP-D4 in C-PCM water, in PySCF (16 atoms): 305 s on 16 vCPUs (AMD EPYC).", "relaxation of the lowest candidates by B3LYP-D4 in C-PCM water, in PySCF, 4 runs (2 to 11 atoms): 16 to 324 s each on 4 vCPUs (AMD EPYC, Intel Xeon).", "vibrations by B3LYP-D4 in C-PCM water, in PySCF, 4 runs (2 to 11 atoms): 7 to 186 s each on 4 vCPUs (AMD EPYC).", "search by a learned potential (OrbMol-v2) plus a model of solvation, 2 runs (2 to 7 atoms): 9 to 127 s each on 4 vCPUs (AMD EPYC).", "def2-TZVPD single points in PySCF, in four functionals in SMD water, and in ωB97M-V also in C-PCM and a vacuum, 5 runs (2 to 16 atoms): 9 to 616 s each on 4 vCPUs (AMD EPYC)."]}